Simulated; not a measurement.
{"formula": "Cu3NbS4", "space_group": "P-43m", "property": "piezoelectric response", "method": {"name": "r²SCAN, from the Berry phases and stresses of strained cells, the Born charges and the vibrations at Γ, at 0 K", "program": "dft", "known_error": "In our tests of r²SCAN on three crystals like wurtzite, d₃₃ was 2 to 20% from the measured one, and a soft crystal's coefficients, or those whose electrons' and atoms' parts largely cancel, can be much further off."}, "notes": ["The coefficients are the independent ones of one domain, in Voigt's notation, with x along a and y in the plane of a and b. e is for a held strain, and d for a free crystal.", "The remaining notes are on the crystal's structure and ground state.", "r²SCAN puts Cu's and Ag's filled d levels too high, so such a compound's gap is typically 0.6 to 1.1 eV too narrow, and can close."], "values": {"largest_longitudinal_e_C_per_m2": 0.12, "largest_longitudinal_d_pC_per_N": 2.8, "largest_shear_d_pC_per_N": 4.9, "size_of_hydrostatic_d_pC_per_N": 0.0, "largest_longitudinal_g_mV_m_per_N": 49.5, "largest_thickness_coupling_k2_percent": 0.3, "largest_shear_thickness_coupling_k2_percent": 0.9, "largest_clamped_film_e31f_C_per_m2": 0.13, "largest_harvesting_figure_GPa": 0.3, "e_C_per_m2": {"e14": -0.1}, "d_pC_per_N": {"d14": -4.9}, "elastic_constants_GPa": {"C11": 100, "C12": 14.6, "C44": 20.3}}, "structure": {"cell": {"a": 5.485}, "sites": [["Cu", "3c", 0, 0.5, 0.5], ["Nb", "1b", 0.5, 0.5, 0.5], ["S", "4e", 0.2568, 0.2568, 0.2568]], "relaxed_in": "r²SCAN", "starting_structure": "a measured one from the Crystallography Open Database"}, "ground_state": {"method": "r²SCAN", "program": "dft", "energy_above_hull_meV_per_atom": 0, "magnetic_order": "none"}, "notes_on_the_results": {"notes": ["The longitudinal e is largest in size along [111], at −0.12 C/m². Of that, +0.10 comes from the electrons with the atoms held, and −0.22 from the atoms' shifts, to which the vibration at 433 cm⁻¹ (66% S and 32% Nb, by kinetic energy) gives −0.27.", "A plate's most nearly longitudinal thickness vibration has a coupling k² of up to 0.3%, with the plate's normal along [111]. Along it, the static permittivity with the cell held is 6.4, and the stiffness against stretching is 70 GPa. A shear thickness vibration's k² is up to 0.9%, with the normal along [110].", "In a film that its substrate holds in the plane, the transverse coefficient e₃₁,f, which is the charge on its faces for a stretch in the plane, is up to 0.13 C/m² in size, with the film's normal along (x, y, z) = (0.39, 0.39, 0.84). The harvesting figure e₃₁,f²/ε is up to 0.3 GPa, with the normal along (x, y, z) = (0.39, 0.39, 0.84), where the film's relative permittivity is 6.5.", "In size, the largest longitudinal d is 2.8 pC/N, along [111]. The largest voltage coefficient g of a plate with electrodes on its faces, which is d over the free crystal's permittivity, both along its normal, is 49.5 mV m/N, along [111]. The largest shear coefficient of any cut is 4.9 pC/N in size, with the field along [001], and the shear in the plane normal to the field. The crystal isn't polar, so an equal pressure on all sides gives no polarisation."]}, "run_times": {"this_property": ["r²SCAN DFPT Γ-point phonons, permittivity and Born charges with their ground state (8 atoms, 5×5×5 k-mesh, 6×6×6 k-mesh for the field's response in a reduced basis): 68 s on 16 vCPUs (AMD EPYC).", "r²SCAN single point with Berry-phase polarisation, 3 runs (8 atoms, 5×5×5 k-mesh): 9 to 15 s each on 4 vCPUs (AMD EPYC), summing to 38 s.", "Together these used 21 vCPU-minutes."]}}